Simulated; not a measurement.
{"formula": "MnRu2", "space_group": "Cmcm", "property": "magnetocrystalline anisotropy and orbital moments", "method": {"name": "r²SCAN with spin–orbit coupling, in the projected form, by second variation, summed by tetrahedra", "program": "dft", "known_error": "On 20 ferromagnetic metals in our tests, given their measured structures and orders, it had the measured easy direction for 16 and the anisotropy constant within a factor of two for 10, but another order can reverse its sign. r²SCAN has no unique form for spins that can tilt. On 60 random magnets with small cells, in the DFT code but with smearing, older PAW data and coarser k-meshes, the spin–orbit part in its multicollinear form, which we trust less, differed from the projected form's by a median of 21%, and had the other sign for 6. In the projected form, second variation came within 10% of self-consistent runs for 56 of the 58 of those that had both."}, "notes": ["The anisotropy is for 0 K, and includes the dipolar energy. We haven't tested the orbital moments against measurements.", "An element's sites are numbered as they come in the structure.", "The remaining notes are on the crystal's structure and ground state.", "r²SCAN can give a metal moments that are too large, or that the real one lacks, and can choose the wrong order.", "r²SCAN's large moments on Mn made several metals' volumes over 5% too large in our tests."], "values": {"anisotropy_constant_MJ_per_m3": 0.49, "anisotropy_energy_meV_per_magnetic_atom": 0.12, "easy_axis": "[1 −0.20 0]", "hard_axis": "[1 0.19 0]", "direction_is_clear_of_the_k_point_error": true, "orbital_moments_μB": {"spins along [1 −0.20 0]": {"Mn": 0.027, "Ru2": 0.016}, "spins along c": {"Mn": 0.025, "Ru2": 0.009}}}, "structure": {"cell": {"a": 2.737, "b": 13.789, "c": 4.274}, "sites": [["Mn", "4c", 0, 0.0581, 0.25], ["Ru", "4c", 0, 0.3898, 0.25], ["Ru", "4c", 0, 0.7243, 0.25]], "relaxed_in": "r²SCAN", "starting_structure": "a calculated one from the Alexandria database"}, "ground_state": {"method": "r²SCAN", "program": "dft", "energy_above_hull_meV_per_atom": 35, "magnetic_order": "antiferromagnetic"}, "notes_on_the_results": {"notes": ["In the calculated order, spins are opposed in all of the Mn–Mn pairs at 2.67 Å and in all at 2.74 Å. The real crystal's pattern can be another.", "Spin–orbit coupling is added to the collinear state by second variation. In r²SCAN the spin moments within atomic spheres are Mn ±3.40, Ru2 ±0.20 μB.", "The easiest direction is [1 −0.20 0]. Spins along c cost 0.123 meV per magnetic atom more, and along [1 0.19 0], the hardest, 0.552. The barrier between the first two is K = 0.49 MJ/m³, to within about 0.06 from the k-points and how they are summed. The order has less symmetry than the crystal, and this is for the domain whose spins are reversed by the shortest step along [1 −1 0] and kept by that along [110].", "In meV per magnetic atom, the energy along c less that along [1 −0.20 0] is made of +0.152 from spin–orbit coupling in second variation with smearing, −0.031 from removing the smearing and +0.002 from the dipolar fields between the atoms (without a sample's shape). Half the change in each element's spin–orbit energy is Mn +0.094, Ru +0.077. That splits what two elements cause together equally between them, and would add up to the first part if second order were exact.", "Orbital moments are means over a site's atoms, projected on orthogonalised (Löwdin) atomic orbitals, in second variation, and positive where parallel to the atom's spin.", "The dipolar part is summed over the spin density of the run without spin–orbit coupling. It leaves out each atom's field on itself, taking an atom to be all the points that lie nearest to it. With touching spheres as the atoms, it would be +0.003 meV per magnetic atom, in place of +0.002.", "In its projected form, r²SCAN sees the spin density only along the direction that is being tested, so a tilt of the spins away from that direction has no exchange field.", "The finest k-mesh has 6,804 points. The directions' energies are summed on it by tetrahedra, which have no smearing but converge more slowly with the k-mesh. The density, the spin and orbital moments and the elements' shares have a Gaussian smearing of 0.1 eV. The PAW data and the cutoff, of 528 eV, are the defaults of the DFT code."]}, "run_times": {"this_property": ["r²SCAN single point (12 atoms, 252 k-points, spin-polarised): 19 s on 8 vCPUs (Intel Xeon).", "NumPy and SciPy, dipolar sum over the spin density: 3 s on 8 vCPUs (Intel Xeon).", "r²SCAN single point with force-theorem magnetic anisotropy, continued from the converged state, 2 runs (12 atoms, 252 k-points, spin-polarised): 5.8 min (2,016-point k-mesh for the non-self-consistent bands) and 19 min (6,804-point k-mesh for the non-self-consistent bands) on 8 vCPUs (Intel Xeon).", "Together these used 3.3 vCPU-hours."]}}